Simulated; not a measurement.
{"series": "A free film of a compound in the phase polar orthorhombic (Pca2₁) with (111) faces, 4 layers of cations thick, at its crystal's own lattice, bare", "what_changes": "the compound", "about": "These values are gathered from the members' own records, and the series may have further members that aren't given here. A pair of members is compared in the methods that have both. The methods disagree on it if two put it in opposite orders, each by more than any stated margin, and it's otherwise too close to tell if one is within that margin. Signs are counted likewise. A percentage is null where the mean size is within the margin. Agreement between methods doesn't show that they're right.", "quantities": [{"quantity": "the film's energy over the compound's usual crystal, in meV per cation", "methods_and_checks": ["Single points, in VASP unless another code is named, on r²SCAN+rVV10 structures that the learned potential PET-MAD searched, at 0 K with static nuclei. One-shot HSE06 is HSE06's energy and levels on r²SCAN+rVV10's orbitals, without self-consistency. r²SCAN+rVV10's bare surface energies, as means over Wulff shapes, against 17 measured on oxides, nearly all by calorimetry on powders: 28% off on average (our mark is 25%), and 7 are too large in size; the changes between them are 79% off (mark 50%), and 37 of 49 go the right way. This missed our marks. The measurements disagree too: monoclinic ZrO2 has 3.45 J/m² by its heat of solution (Radha et al., 2009), and 1.93 by that of adsorbing water (Drazin and Castro, 2015). r²SCAN+rVV10's shifts of the outer atoms, against 18 from diffraction on TiO2, Al2O3, MgO and ZnO: 64% off on average (our mark is 40%), and 12 are too large in size; 16 of 18 have the right sign. This missed our marks. A search with twice the effort, from another seed, found a lower form, by over 0.02 J/m², in 0 of 40 bare films that keep their phase. The largest gain was 0.00 J/m², or 0% of their mean surface energy. The records give the forms so found, but a film with no such start may have missed as much."], "members": [{"member": "HfO2", "note": "Its faces have over 11 μC/cm² of uncancelled charge.", "r²SCAN+rVV10": 648.6, "r²SCAN": 575.1, "PBEsol": 545.6, "LDA": 620.6, "one-shot HSE06": 536.1, "HSE06": 534.8}, {"member": "ZrO2", "note": "Its faces have over 11 μC/cm² of uncancelled charge.", "r²SCAN+rVV10": 590.4, "r²SCAN": 520.9, "PBEsol": 502.7, "LDA": 576.9, "one-shot HSE06": 497.5, "HSE06": 497.4}, {"member": "Hf0.5Zr0.5O2", "note": "Its faces have over 11 μC/cm² of uncancelled charge.", "r²SCAN+rVV10": 615.9, "r²SCAN": 544.8, "PBEsol": 523.2, "LDA": 596.7, "one-shot HSE06": 515.5, "HSE06": 514.6}], "agreement": {"margin": 3.0, "all methods": {"on_each_member's_sign": {"agree": 3, "disagree": 0}, "on_each_pair's_order": {"agree": 3, "disagree": 0}}, "r²SCAN against r²SCAN+rVV10": {"on_each_member's_sign": {"agree": 3, "disagree": 0}, "on_each_pair's_order": {"agree": 3, "disagree": 0}, "mean_difference": -71.4, "mean_absolute_difference_as_percent_of_the_mean_size": 11.5, "mean_absolute_difference_in_changes_between_members_as_percent_of_their_mean_size": 6.9}, "PBEsol against r²SCAN+rVV10": {"on_each_member's_sign": {"agree": 3, "disagree": 0}, "on_each_pair's_order": {"agree": 3, "disagree": 0}, "mean_difference": -94.5, "mean_absolute_difference_as_percent_of_the_mean_size": 15.3, "mean_absolute_difference_in_changes_between_members_as_percent_of_their_mean_size": 26.3}, "LDA against r²SCAN+rVV10": {"on_each_member's_sign": {"agree": 3, "disagree": 0}, "on_each_pair's_order": {"agree": 3, "disagree": 0}, "mean_difference": -20.2, "mean_absolute_difference_as_percent_of_the_mean_size": 3.3, "mean_absolute_difference_in_changes_between_members_as_percent_of_their_mean_size": 24.9}, "one-shot HSE06 against r²SCAN+rVV10": {"on_each_member's_sign": {"agree": 3, "disagree": 0}, "on_each_pair's_order": {"agree": 3, "disagree": 0}, "mean_difference": -102.0, "mean_absolute_difference_as_percent_of_the_mean_size": 16.5, "mean_absolute_difference_in_changes_between_members_as_percent_of_their_mean_size": 33.7}, "HSE06 against r²SCAN+rVV10": {"on_each_member's_sign": {"agree": 3, "disagree": 0}, "on_each_pair's_order": {"agree": 3, "disagree": 0}, "mean_difference": -103.0, "mean_absolute_difference_as_percent_of_the_mean_size": 16.6, "mean_absolute_difference_in_changes_between_members_as_percent_of_their_mean_size": 35.7}}}, {"quantity": "the film's gap, in eV", "methods_and_checks": ["Single points, in VASP unless another code is named, on r²SCAN+rVV10 structures that the learned potential PET-MAD searched, at 0 K with static nuclei. One-shot HSE06 is HSE06's energy and levels on r²SCAN+rVV10's orbitals, without self-consistency. The crystals' ionisation energies in HSE06, one-shot or self-consistent, against 9 from photoemission on oxides and GaN: 7% off on average (our mark is 10%), and 3 are too large in size; the changes between them are 71% off (mark 50%), and 24 of 27 go the right way. This missed our marks. A search with twice the effort, from another seed, found a lower form, by over 0.02 J/m², in 0 of 40 bare films that keep their phase. The largest gain was 0.00 J/m², or 0% of their mean surface energy. The records give the forms so found, but a film with no such start may have missed as much. One-shot gaps are wider than self-consistent ones by 10% in TiO2, 32% in CeO2, and within 5% of them in our other compounds that had both."], "members": [{"member": "HfO2", "note": "Its faces have over 11 μC/cm² of uncancelled charge.", "r²SCAN+rVV10": 3.29, "one-shot HSE06": 4.46, "HSE06": 4.23}, {"member": "ZrO2", "note": "Its faces have over 11 μC/cm² of uncancelled charge.", "r²SCAN+rVV10": 3.26, "one-shot HSE06": 4.47, "HSE06": 4.27}, {"member": "Hf0.5Zr0.5O2", "note": "Its faces have over 11 μC/cm² of uncancelled charge.", "r²SCAN+rVV10": 3.21, "one-shot HSE06": 4.42, "HSE06": 4.21}], "agreement": {"margin": 0.05, "all methods": {"on_each_member's_sign": {"agree": 3, "disagree": 0}, "on_each_pair's_order": {"agree": 0, "disagree": 0, "too_close_to_tell": 3}}, "one-shot HSE06 against r²SCAN+rVV10": {"on_each_member's_sign": {"agree": 3, "disagree": 0}, "on_each_pair's_order": {"agree": 0, "disagree": 0, "too_close_to_tell": 3}, "mean_difference": 1.2, "mean_absolute_difference_as_percent_of_the_mean_size": 36.8, "mean_absolute_difference_in_changes_between_members_as_percent_of_their_mean_size": 50.0}, "HSE06 against r²SCAN+rVV10": {"on_each_member's_sign": {"agree": 3, "disagree": 0}, "on_each_pair's_order": {"agree": 0, "disagree": 0, "too_close_to_tell": 3}, "mean_difference": 0.983, "mean_absolute_difference_as_percent_of_the_mean_size": 30.2, "mean_absolute_difference_in_changes_between_members_as_percent_of_their_mean_size": 87.5}}}, {"quantity": "the vacuum's level beside the polarisation's negative face, over that beside its positive one, in eV", "methods_and_checks": ["Single points, in VASP unless another code is named, on r²SCAN+rVV10 structures that the learned potential PET-MAD searched, at 0 K with static nuclei. One-shot HSE06 is HSE06's energy and levels on r²SCAN+rVV10's orbitals, without self-consistency. It hasn't been checked against measurements. A search with twice the effort, from another seed, found a lower form, by over 0.02 J/m², in 0 of 40 bare films that keep their phase. The largest gain was 0.00 J/m², or 0% of their mean surface energy. The records give the forms so found, but a film with no such start may have missed as much."], "members": [{"member": "HfO2", "note": "Its faces have over 11 μC/cm² of uncancelled charge.", "r²SCAN+rVV10": 1.76, "r²SCAN": 1.77, "PBEsol": 1.61, "LDA": 1.6}, {"member": "ZrO2", "note": "Its faces have over 11 μC/cm² of uncancelled charge.", "r²SCAN+rVV10": 1.07, "r²SCAN": 1.06, "PBEsol": 0.97, "LDA": 0.98}, {"member": "Hf0.5Zr0.5O2", "note": "Its faces have over 11 μC/cm² of uncancelled charge.", "r²SCAN+rVV10": 1.5, "r²SCAN": 1.51, "PBEsol": 1.38, "LDA": 1.38}], "agreement": {"margin": 0.05, "all methods": {"on_each_member's_sign": {"agree": 3, "disagree": 0}, "on_each_pair's_order": {"agree": 3, "disagree": 0}}, "r²SCAN against r²SCAN+rVV10": {"on_each_member's_sign": {"agree": 3, "disagree": 0}, "on_each_pair's_order": {"agree": 3, "disagree": 0}, "mean_difference": 0.00333, "mean_absolute_difference_as_percent_of_the_mean_size": 0.7, "mean_absolute_difference_in_changes_between_members_as_percent_of_their_mean_size": 2.9}, "PBEsol against r²SCAN+rVV10": {"on_each_member's_sign": {"agree": 3, "disagree": 0}, "on_each_pair's_order": {"agree": 3, "disagree": 0}, "mean_difference": -0.123, "mean_absolute_difference_as_percent_of_the_mean_size": 8.5, "mean_absolute_difference_in_changes_between_members_as_percent_of_their_mean_size": 7.2}, "LDA against r²SCAN+rVV10": {"on_each_member's_sign": {"agree": 3, "disagree": 0}, "on_each_pair's_order": {"agree": 3, "disagree": 0}, "mean_difference": -0.123, "mean_absolute_difference_as_percent_of_the_mean_size": 8.5, "mean_absolute_difference_in_changes_between_members_as_percent_of_their_mean_size": 10.1}}}, {"quantity": "the polar shift in the film's middle, as a percentage of the crystal's", "methods_and_checks": ["Single points, in VASP unless another code is named, on r²SCAN+rVV10 structures that the learned potential PET-MAD searched, at 0 K with static nuclei. One-shot HSE06 is HSE06's energy and levels on r²SCAN+rVV10's orbitals, without self-consistency. It hasn't been checked against measurements. A search with twice the effort, from another seed, found a lower form, by over 0.02 J/m², in 0 of 40 bare films that keep their phase. The largest gain was 0.00 J/m², or 0% of their mean surface energy. The records give the forms so found, but a film with no such start may have missed as much."], "members": [{"member": "HfO2", "note": "Its faces have over 11 μC/cm² of uncancelled charge.", "r²SCAN+rVV10": 75.0}, {"member": "ZrO2", "note": "Its faces have over 11 μC/cm² of uncancelled charge.", "r²SCAN+rVV10": 77.0}, {"member": "Hf0.5Zr0.5O2", "note": "Its faces have over 11 μC/cm² of uncancelled charge.", "r²SCAN+rVV10": 75.0}]}]}